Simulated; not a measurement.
{"formula": "Y5RuCu4", "space_group": "P4/mmm", "property": "orbital make-up of the electronic states", "method": {"name": "r²SCAN, with Löwdin's projections of the states", "program": "our DFT code", "known_error": "In our tests on 61 crystals, our DFT code and VASP agreed within 0.05 eV on a centre and 1 point on a share nine times in ten, but another choice of orbitals often changes a share by 10 to 60% of itself, and typically moves a centre by 0.1 eV, or by 0.3 for an early metal's d and 0.7 for a metal's p."}, "notes": ["Our DFT code projects the states on free atoms' orbitals, made orthogonal by Löwdin's method, and our own script averages over energy, so counts and shares are approximate.", "A shell's centre is the mean energy of the middle 80% of its filled states, over all its element's atoms, and its marks are the means around their 10% and 90% points. Its count includes its share of the bonds, so a formally empty shell has one too.", "Energies are from the Fermi level, and states are counted down to −12 eV, or −17 for Y 4d. A shell may have gaps between its marks, so its centre is a mean and needn't be a level. Weight in a distant band can pull a mark far out, and the centre too.", "Densities of states are of both spins, and are converged to about 5%, except beside narrow peaks and in dips. Those at the Fermi level are averaged over about 0.1 eV, so beside a steep edge they take in its tail.", "The rest of the states lies in shells that aren't named, such as most elements' outer s, or in no orbital, as between the atoms. Most metals' empty p shells aren't projected on, so their neighbours' counts and shares take in part of that weight.", "The d shell of Y is wide enough to take in part of the neighbours' states, so its weight in the filled states and at the Fermi level can be too high."], "values": {"filled_shells": {"Y 4d": {"electrons_per_atom": 2.2, "centre_eV": -2.01, "lower_mark_eV": -3.9, "upper_mark_eV": -0.3}, "Ru 4d": {"electrons_per_atom": 7.5, "centre_eV": -1.78, "lower_mark_eV": -2.9, "upper_mark_eV": -1.0}, "Cu 3d": {"electrons_per_atom": 9.7, "centre_eV": -3.17, "lower_mark_eV": -3.6, "upper_mark_eV": -2.7}}, "states_at_the_fermi_level_per_eV_per_atom": 0.6, "mean_states_per_eV_per_atom_in_ranges_from_the_fermi_level": {"−1.5 to 0 eV": 0.67, "−0.3 to 0 eV": 0.6, "0 to 0.3 eV": 0.6, "0 to 1.5 eV": 0.68}, "shares_at_the_fermi_level_percent": {"Y 4d": 59, "Ru 4d": 8, "Cu 3d": 6, "the rest": 28}, "states_at_the_fermi_level_per_eV_per_atom_of_its_element": {"Y 4d": 0.71, "Ru 4d": 0.46, "Cu 3d": 0.096}}, "structure": {"cell": {"a": 3.443, "c": 17.334}, "sites": [["Y", "1a", 0, 0, 0], ["Y", "2g", 0, 0, 0.2009], ["Y", "2g", 0, 0, 0.4045], ["Ru", "1d", 0.5, 0.5, 0.5], ["Cu", "2h", 0.5, 0.5, 0.0992], ["Cu", "2h", 0.5, 0.5, 0.3011]], "relaxed_in": "r²SCAN", "starting_structure": "a calculated one from the Alexandria database"}, "ground_state": {"method": "r²SCAN", "program": "our DFT code", "energy_above_hull_meV_per_atom": 14, "magnetic_order": "none"}, "notes_on_the_results": {"notes": ["Within 1.5 eV of the Fermi level the density of states, per eV and atom and averaged over about 0.1 eV, is highest (1.18) at +0.70 eV. It stays above half of that from +0.33 to +0.97 eV. Within 1.5 eV of the Fermi level it is lowest (0.32) at +1.40 eV."]}, "run_times": {"this_property": ["Our DFT code, r²SCAN single point with density of states (10 atoms, 300 k-points, 1,444-point k-mesh for the density of states): 21 s on 16 vCPUs (AMD EPYC)."]}}